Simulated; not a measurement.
{"formula": "Mo2Ni3Si", "space_group": "P6_3/mmc", "property": "magnetic moments under pressure", "method": {"name": "r²SCAN, from cells of slightly less and more volume with the shape and atoms relaxed, at 0 K", "program": "dft", "known_error": "In our tests of r²SCAN on three strongly magnetic metals, the net moment's fall with pressure was within 12% of the measured one in two of them, but three times too small in YFe₂, and in 29 crystals whose d ln m/d ln V was 1 or more, another meta-GGA found no magnetic order in half, and typically differed by a factor of two in the rest."}, "caution": "The crystal's structure or ground state is in some doubt; see the notes after the results.", "structure": {"cell": {"a": 4.725, "c": 7.468}, "sites": [["Mo", "4f", "1/3", "2/3", 0.0661], ["Ni", "6h", 0.8304, 0.6608, 0.25], ["Si", "2a", 0, 0, 0]], "relaxed_in": "r²SCAN", "starting_structure": "a calculated one from the Materials Project"}, "values": {"log_moment_slope_with_log_volume": 3.94, "hydrostatic_bulk_modulus_GPa": 260}, "ground_state": {"method": "r²SCAN", "program": "dft", "energy_above_hull_meV_per_atom": 7, "magnetic_order": "antiferromagnetic", "kind_of_order_is_decided_in_this_method": false}, "notes_on_the_results": {"notes": ["With 2% less and more volume (steps of 0.02 in ln V), and the shape and atoms relaxed, in the same magnetic order, the pressure changes by +5.45 and −4.97 GPa, which is a bulk modulus of 260 GPa. Each 1% of volume changes a by 0.36% and c by 0.28%.", "The integral of the spin density's size, which is 0.31 μB per atom, changes by −8.03% when squeezed and by +7.72% when stretched, so d ln m/d ln V is 3.94.", "The remaining notes are on the crystal's structure and ground state.", "The crystal lies 7 meV per atom above another structure of this formula, one from our own calculations in space group R-3m.", "The magnetic order is undecided, since the lowest states are too close to rank with confidence. DFT often gives a metal weak moments that the real one lacks, so this one's may not be real."]}, "run_times": {"this_property": ["r²SCAN relaxation in a fixed cell, 5 runs (24 atoms, 432 k-points, spin-polarised): from 44 s (2 steps) to 79 s (3 steps) on 16 vCPUs, summing to 5.0 min."]}}